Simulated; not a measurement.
{"formula": "Pd6AuIn", "space_group": "P-6m2", "property": "relaxed structure and formation energy", "method": {"name": "r²SCAN", "program": "dft", "known_error": "On alloys and other crystals with few anions or none in our tests, it missed measured formation enthalpies by 0.05 eV per atom and volumes by 1.5% on average. Its competing phases and elements may have used any of our builds. Put on one zero, their energies agreed within 0.13 meV per atom in nine of ten, but about one magnetic run in fifty ended in another state."}, "notes": ["A learned potential took the relaxation's first steps, and DFT finished it. No distortion of lower symmetry was looked for, except any that an order of spins or orbitals brings, so the crystal may be unstable against one.", "The values with spin–orbit coupling rest on a further run, with no atom moved. All the others leave it out.", "The hull is built from a list of measured and predicted phases of these elements, in the same method. Most of those were relaxed by a learned potential and then loosely by DFT, which in a few left the potential's cell as it was.", "In our tests the cohesive energies of 22 transition metals missed by 0.4 eV per atom on average, and a compound carries its elements' errors in proportion.", "The states at the Fermi level are averaged over about 0.1 eV.", "A label such as Pd1 counts that element's sites, in the structure's order.", "The formation energy is relative to fcc Pd (ferromagnetic in r²SCAN, unlike the real metal; the moments lower that metal by about 10 meV per Pd atom), fcc Au and tetragonal In."], "structure": {"cell": {"a": 5.609, "c": 4.632}, "sites": [["Pd", "3j", 0.5013, 0.4987, 0], ["Pd", "3k", 0.833, 0.167, 0.5], ["Au", "1a", 0, 0, 0], ["In", "1d", "1/3", "2/3", 0.5]], "relaxed_in": "r²SCAN", "before_relaxation": {"source": "a calculated one from the Alexandria database", "space_group": "P-6m2", "cell": {"a": 5.682, "c": 4.657}, "sites": [["Pd", "3j", 0.5017, 0.4983, 0], ["Pd", "3k", 0.8329, 0.1671, 0.5], ["Au", "1a", 0, 0, 0], ["In", "1d", "1/3", "2/3", 0.5]]}}, "values": {"formation_energy_eV_per_atom": -0.267, "energy_above_hull_meV_per_atom": 24, "cohesive_energy_eV_per_atom": 4.07, "band_gap_eV": 0.0, "states_at_fermi_level_per_eV_per_atom": 1.08, "unenhanced_sommerfeld_coefficient_mJ_per_K2_per_mol_of_atoms": 2.55, "density_g_per_cm3": 12.5, "volume_Å3_per_atom": 15.78, "magnetic_order": "none", "formation_energy_with_spin_orbit_eV_per_atom": -0.271, "band_gap_with_spin_orbit_eV": 0.0, "states_at_fermi_level_with_spin_orbit_per_eV_per_atom": 1.05, "dimensions_of_bonding": 3, "is_polar": false, "nearest_neighbours_Å": {"Pd–Pd": 2.78, "Pd–Au": 2.8, "Pd–In": 2.8}, "neighbours": {"Pd1": "8 Pd (2 at 2.78, 4 at 2.82 and 2 at 2.83 Å), 2 Au at 2.80 Å and 2 In at 2.83 Å [anticuboctahedron]", "Pd2": "8 Pd (2 at 2.80, 2 at 2.81 and 4 at 2.82 Å), 2 In at 2.80 Å and 2 Au at 2.83 Å [anticuboctahedron]", "Au": "12 Pd (6 at 2.80 and 6 at 2.83 Å) [anticuboctahedron]", "In": "12 Pd (6 at 2.80 and 6 at 2.83 Å) [anticuboctahedron]"}, "shortest_distances_of_other_pairs_Å": {"Au–In": 3.98}, "lowest_mixture_of_other_formulas": [{"formula": "Pd8Au2In", "space_group": "C2/m", "share_of_atoms": 0.688, "formation_energy_eV_per_atom": -0.236, "structure_is_by_analogy": true}, {"formula": "Pd4In", "space_group": "I4/m", "share_of_atoms": 0.312, "formation_energy_eV_per_atom": -0.414, "structure_is_from": "our own calculations"}], "energy_above_that_mixture_meV_per_atom": 24}, "notes_on_the_results": {"notes": ["Another structure of this formula, one built by analogy with a form of Pd₆AuCd, in space group C2/m, lies 24 meV per atom below the crystal. That structure has a formation energy of −0.291 eV per atom and 15.7 Å³ per atom, and is listed with 8 atoms in its primitive cell. On its own mesh of k-points, that structure's gap is zero in r²SCAN.", "The relaxed crystal is itself among the listed phases, one from Alexandria.", "No lower state came from starting with parallel or opposed spins. The first, coarse run had moments, which died in the relaxation."]}, "run_times": {"relaxation_and_ground_state": ["The learned potential PET-MAD, first guess at the structure, which DFT may not use (8 atoms): 14 s on 4 vCPUs (Intel Xeon).", "r²SCAN single point, 10 runs (8 atoms): from 10 s (80 k-points, spin-polarised) to 31 s (392 k-points, spin-polarised, light settings) on 4 vCPUs (AMD EPYC), summing to 3.0 min.", "r²SCAN single point, 2 runs (16 atoms, spin-polarised, light settings): 17 s (196 k-points) and 26 s (192 k-points) on 16 vCPUs (AMD EPYC).", "r²SCAN relaxation, 3 runs (8 atoms): from 7 s (891 k-points, 4 steps) to 18 s (392 k-points, spin-polarised, 5 steps) on 16 vCPUs (AMD EPYC), summing to 41 s.", "r²SCAN single point with band energies (8 atoms, 441 k-points, bands at 152 k-points): 25 s on 4 vCPUs (AMD EPYC).", "r²SCAN single point with density of states (8 atoms, 175 k-points, 1,400-point k-mesh for the density of states): 14 s on 4 vCPUs (AMD EPYC).", "r²SCAN+SOC single point with density of states (8 atoms, 175 k-points, 1,400-point k-mesh for the density of states): 18 s on 16 vCPUs (AMD EPYC).", "Together these used 43 vCPU-minutes."]}}